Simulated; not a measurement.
{"formula": "DyPtAl", "space_group": "Pnma", "property": "electric field gradients and quadrupole couplings", "method": {"name": "r²SCAN", "program": "our DFT code", "known_error": "These runs use's own PAW data, which differ from the ground state's."}, "notes": ["The gradients are for atoms at rest. Vzz is the tensor's principal value of largest size. A coupling is the size of eQVzz/h, for the isotope's tabulated quadrupole moment Q (Stone, IAEA, INDC(NDS)-0833, 2021).", "Spin–orbit coupling is left out, which can move the gradients at and beside Pt. In our tests it moved some heavy elements' by next to nothing, and Bi's in Bi₂Se₃ by over half.", "We haven't compared a gradient at Pt with measurement, so the known error doesn't cover it.", "In our tests on five metals of lanthanides with 4f in the core, each relaxed in both codes, our DFT code's and VASP's gradients at atoms other than the lanthanide and Pt differed by up to a quarter, and small ones and their asymmetries by more.", "Any hyperfine field from the 4f moments of Dy is left out.", "The remaining notes are on the crystal's structure and ground state.", "Dy is calculated as trivalent, with its 4f electrons held in the core, so their moment and levels are left out. Its PAW file is pslibrary's, regenerated with an added f projector that was set by agreement with VASP.", "The ground state's values with spin–orbit coupling are our DFT code's without it, plus the changes that VASP finds in r²SCAN, since our DFT code can't add it with our PAW files that hold 4f electrons in the core."], "caution": "Some of these results are doubtful; see the notes after them.", "values": {"sites": {"Dy": {"Vzz_1e21_V_per_m2": null}, "Pt": {"Vzz_1e21_V_per_m2": 33.6, "asymmetry": 0.48, "Vzz_axis": "at 46° to its shortest bond (to Al)"}, "Al": {"Vzz_1e21_V_per_m2": -1.17, "asymmetry": 0.66, "isotope": "27Al", "quadrupole_coupling_size_MHz": 4.15, "highest_NQR_line_MHz": 1.16}}}, "structure": {"cell": {"a": 6.876, "b": 4.403, "c": 7.711}, "sites": [["Dy", "4c", 0.0296, 0.25, 0.1811], ["Pt", "4c", 0.2726, 0.25, 0.8833], ["Al", "4c", 0.1437, 0.25, 0.5638]], "relaxed_in": "r²SCAN", "starting_structure": "a calculated one from the Materials Project"}, "ground_state": {"method": "r²SCAN", "program": "our DFT code", "energy_above_hull_meV_per_atom": 0, "magnetic_order_without_4f_moments": "none"}, "notes_on_the_results": {"notes": ["In 10²¹ V/m², Vzz comes out as +11.4 (asymmetry 0.02) at Dy. That isn't given as a value, since the 4f electrons are frozen as a round shell, which leaves out their own gradient.", "By Löwdin's projections in our DFT code, Pt's d orbitals hold 8.98 electrons, and dxy + dx²−y² − (dxz + dyz)/2 − dz² is −0.01, with z along the axis of Vzz. These counts move charge from anions to cations, so they compare only between sites with like neighbours, and to about 0.03 electron. A positive imbalance makes Vzz more positive, but uneven p orbitals, which aren't counted, often outweigh it.", "The gradient at Pt is what is left of large parts that cancel.", "At Al, a coarser mesh of k-points may change the gradient by up to a quarter, or by 0.04 × 10²¹ V/m² where it is small.", "The remaining notes are on the crystal's structure and ground state.", "Learned potentials relaxed some other structures of this formula and put them higher, and DFT didn't calculate them, so one may still be lower."]}, "run_times": {"this_property": ["Our DFT code, r²SCAN single point with electric field gradients (12 atoms, 840 k-points): 68 s on 4 vCPUs (Intel Xeon).", "Our DFT code, r²SCAN single point with electric field gradients on a coarser k-mesh as a check (12 atoms, 400 k-points): 85 s on 4 vCPUs (Intel Xeon).", "Our DFT code, r²SCAN single point (12 atoms, 400 k-points): 13 s on 16 vCPUs (AMD EPYC).", "Together these used 14 vCPU-minutes."]}}